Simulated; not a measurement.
{"formula": "Mg2ZnN2", "space_group": "C2/m", "property": "Seebeck coefficient against doping and temperature", "of": {"carriers": "electrons"}, "method": {"name": "Boltzmann equation at a constant relaxation time, on HSE06's bands with spin–orbit coupling, as our own script fitted them to its levels and r²SCAN's", "program": "The DFT code and BoltzTraP2 26.3.1", "known_error": "In our only tests with gaps over 1 eV in r²SCAN, on three oxides and TiCoSb, whose gaps reach 2.2 eV, it fell short of all 14 measured coefficients, typically by a third."}, "notes": ["BoltzTraP2 interpolated the bands from 444 k-points that symmetry leaves distinct, and misses further points near the edges by about 1 meV.", "Each mass is that of one parabolic band with as many electrons and the same conductivity or Seebeck coefficient.", "The values without an axis are for grains of all orientations side by side. In so low a symmetry the axes are the conductivity's principal ones, which are found anew at each doping and temperature.", "While one sign of carrier conducts, the coefficient depends on how the relaxation time changes with energy, and not on its length. The second set of values has scattering in proportion to the density of states, which in doped crystals missed measurements by more, nearly always falling short, and sometimes had the wrong sign.", "The highest power factor is sought among the dopings of 10¹⁷ to 10²¹ per cm³ that give the coefficient the carriers' own sign, and leave the Fermi level within 0.5 eV of the gap.", "Doping only moves the Fermi level in the static crystal's bands, which is crude at 10²¹ per cm³. Phonon drag and polarons are left out, and whether the crystal can be so doped or so heated isn't calculated."], "caution": "Some of these results are doubtful; see the notes after them.", "values": {"net_doping_per_cm3": [1e+18, 1e+19, 1e+20, 1e+21], "seebeck_coefficient_microvolt_per_K": {"300 K": [-308, -132, -36, null], "600 K": [-400, -210, -71, null], "900 K": [-455, -262, -102, null]}, "seebeck_coefficient_with_scattering_by_density_of_states_microvolt_per_K": {"300 K": [-259, -94, -17, null], "600 K": [-346, -161, -36, null], "900 K": [-398, -207, -57, null]}, "seebeck_coefficient_by_axis_microvolt_per_K": {"best conducting": {"300 K": [-309, -132, -37, null], "600 K": [-400, -211, -72, null], "900 K": [-456, -263, -104, null]}, "second": {"300 K": [-306, -130, -37, null], "600 K": [-396, -206, -72, null], "900 K": [-450, -257, -104, null]}, "third": {"300 K": [-310, -134, -34, null], "600 K": [-402, -212, -67, null], "900 K": [-458, -264, -97, null]}}, "conductivity_over_relaxation_time_1e18_per_ohm_m_s": {"300 K": [0.12, 1.1, 9.6, null], "600 K": [0.11, 1.1, 9.4, null], "900 K": [0.1, 1.0, 9.1, null]}, "conductivity_over_relaxation_time_by_axis_1e18_per_ohm_m_s": {"best conducting": {"300 K": [0.15, 1.4, 12, null], "600 K": [0.14, 1.4, 12, null], "900 K": [0.13, 1.3, 12, null]}, "second": {"300 K": [0.11, 1.0, 8.4, null], "600 K": [0.099, 0.96, 8.3, null], "900 K": [0.092, 0.9, 8.1, null]}, "third": {"300 K": [0.098, 0.96, 8.1, null], "600 K": [0.094, 0.93, 7.9, null], "900 K": [0.09, 0.89, 7.7, null]}}, "fermi_level_above_the_conduction_band_bottom_eV": {"300 K": [-0.02, 0.06, 0.3, null], "600 K": [-0.11, 0.03, 0.29, null], "900 K": [-0.22, -0.02, 0.27, null]}, "conductivity_mass_in_electron_masses": {"300 K": [0.24, 0.25, 0.29, null], "600 K": [0.25, 0.26, 0.3, null], "900 K": [0.27, 0.27, 0.31, null]}, "seebeck_mass_in_electron_masses": {"300 K": [0.23, 0.24, 0.26, null], "600 K": [0.24, 0.24, 0.26, null], "900 K": [0.25, 0.25, 0.26, null]}, "highest_power_factor_over_relaxation_time_1e10_W_per_m_K2_s": {"300 K": 2.0, "600 K": 5.5, "900 K": 9.9}, "doping_at_that_power_factor_per_cm3": {"300 K": 1e+19, "600 K": 3e+19, "900 K": 6e+19}, "seebeck_coefficient_at_that_power_factor_microvolt_per_K": {"300 K": -135, "600 K": -134, "900 K": -135}, "gap_of_these_bands_eV": 1.71}, "structure": {"cell": {"a": 11.135, "b": 3.872, "c": 7.379, "beta": 123.53}, "sites": [["Mg", "4i", 0.0535, 0, 0.2299], ["Mg", "4i", 0.3368, 0, 0.999], ["Zn", "4i", 0.3595, 0, 0.3826], ["N", "4i", 0.18, 0, 0.0995], ["N", "4i", 0.476, 0, 0.6911]], "relaxed_in": "r²SCAN", "starting_structure": "a calculated one from the Alexandria database"}, "ground_state": {"method": "r²SCAN", "program": "dft", "energy_above_hull_meV_per_atom": 67, "magnetic_order": "none"}, "notes_on_the_results": {"notes": ["The bands are r²SCAN's, corrected by a fit to HSE06's own levels at 53 k-points. Near the edges the fit misses a point that is left out of it by about 2 meV, on average.", "The bands have a gap of 1.71 eV, against a gap of 1.06 eV in r²SCAN with spin–orbit coupling.", "Within 0.3 eV of their bottom, the conduction bands have minima at Γ (one valley).", "A null Seebeck coefficient at one doping is where the Fermi level would lie over 0.5 eV beyond the gap, which wasn't calculated.", "The remaining notes are on the crystal's structure and ground state.", "The crystal lies 67 meV per atom above another structure of this formula, one from our own calculations in space group I4/mmm.", "At its size, the gap in r²SCAN is typically 20 to 40% too narrow, by our tests, and can be under half the real one."]}, "run_times": {"this_property": ["r²SCAN+SOC single point with band energies, 7 runs (10 atoms, 72 k-points): from 6 s (bands at 5 k-points) to 19 s (bands at 151 k-points) on 16 vCPUs (AMD EPYC), summing to 85 s.", "Gaussian-process model of a hybrid's correction to the bands, 3 runs: 1 s each on 4 vCPUs (AMD EPYC), summing to 3 s.", "HSE06+SOC single point with band energies, 2 runs (10 atoms, 36 k-points, light settings): 50 s (bands at 18 k-points) and 51 s (bands at 22 k-points) on 16 vCPUs (AMD EPYC).", "BoltzTraP2, band interpolation and Boltzmann transport (10 atoms, 5 bands, 444 irreducible k-points): 7 s on 4 vCPUs (AMD EPYC).", "BoltzTraP2, band interpolation and search for valleys (10 atoms, 5 bands, 444 irreducible k-points): 5 s on 4 vCPUs (AMD EPYC).", "Together these used 51 vCPU-minutes."]}}